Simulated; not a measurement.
{"formula": "UCoGa5", "space_group": "P4/mmm", "property": "phonon spectrum", "method": {"name": "harmonic phonons by finite displacements in r²SCAN", "program": "The DFT code for the forces and phonopy 4.13 for the interpolation, with our own scripts for the force constants and sums", "known_error": "In our tests on crystals that r²SCAN makes magnetic metals, the highest optical frequency at Γ, without any longitudinal shift, was typically 4% from the measured one and at worst 19% (12 crystals), but it gave a stable ferromagnet (hcp Co) a large imaginary mode in two programs."}, "notes": ["The force constants are from frozen waves at 8 distinct wavevectors, on a superlattice that is at least 11 Å across.", "The electrons are smeared by 0.15 eV, which weakens any anomaly that comes from the Fermi surface.", "The sums over the modes are given whether or not the crystal survives to each temperature, and leave out anharmonicity, thermal expansion, the electrons' part and the spins' part.", "The k-points can move a metal's low modes far: in our tests a denser mesh raised one by half in one metal, and made a large imaginary one real in another.", "An instability that the Fermi surface causes between the calculated wavevectors could be missed, as could a weak one to a uniform strain.", "The Debye temperature is that of a Debye spectrum with the same mean frequency, and can lie far from the usual one, which rests on the sound waves.", "The dispersion's lines are in the reciprocal axes of the conventional cell, and run from Γ up to the wave that doubles the primitive cell. A point with * is interpolated, which is least sure for the lowest branches, and can make a real mode imaginary.", "The vibrations are calculated without spin–orbit coupling, which can shift them with such heavy atoms.", "The remaining notes are on the crystal's structure and ground state.", "A partly filled 5f shell has several states in r²SCAN, and a calculation can end in one that is up to 0.1 eV per atom above the lowest, with another gap and another ranking of the magnetic orders. In our tests, r²SCAN's volumes for metals with moments on uranium ran from 4% too small to 7% too large.", "DFT can miss strong correlation in the 5f bands of uranium, so the real states at the Fermi level may be quite different.", "r²SCAN can give a metal moments that are too large, or that the real one lacks, and can choose the wrong order."], "caution": "The crystal's structure or ground state is in some doubt; see the notes after the results.", "structure": {"cell": {"a": 4.211, "c": 6.772}, "sites": [["U", "1a", 0, 0, 0], ["Co", "1b", 0, 0, 0.5], ["Ga", "1c", 0.5, 0.5, 0], ["Ga", "4i", 0, 0.5, 0.3108]], "relaxed_in": "r²SCAN", "starting_structure": "a measured one from the Crystallography Open Database"}, "values": {"has_imaginary_modes": false, "highest_frequency_cm-1": 259, "optical_frequencies_at_gamma_cm-1": [95, 95, 103, 109, 109, 138, 146, 146, 154, 181, 181, 190, 190, 213, 218, 223, 254, 254], "frequencies_at_zone_boundary_cm-1": {"Z": [59, 59, 77, 77, 91, 104, 104, 108, 112, 141, 148, 148, 173, 173, 203, 203, 210, 225, 229, 252, 252], "A": [67, 71, 82, 82, 89, 90, 129, 129, 141, 141, 141, 164, 171, 195, 195, 197, 197, 226, 243, 252, 252], "M": [71, 72, 74, 83, 92, 92, 135, 143, 144, 144, 156, 166, 167, 180, 180, 209, 209, 210, 247, 254, 254], "X": [80, 81, 86, 104, 106, 112, 113, 116, 123, 144, 148, 161, 163, 180, 186, 190, 210, 219, 230, 249, 259], "R": [82, 96, 97, 99, 112, 113, 116, 116, 116, 119, 154, 163, 163, 163, 194, 202, 211, 221, 230, 249, 254]}, "dispersion_cm-1": {"(ζ, 0, 0)": {"ζ = 0": [0, 0, 0, 95, 95, 103, 109, 109, 138, 146, 146, 154, 181, 181, 190, 190, 213, 218, 223, 254, 254], "ζ = 1/8*": [28, 30, 45, 92, 96, 103, 110, 112, 139, 144, 147, 151, 181, 185, 186, 187, 214, 219, 224, 253, 254], "ζ = 1/4*": [53, 56, 84, 89, 99, 103, 111, 118, 134, 140, 141, 164, 178, 179, 181, 188, 215, 223, 224, 252, 255], "ζ = 3/8*": [70, 76, 87, 102, 103, 111, 113, 117, 123, 143, 143, 167, 169, 180, 182, 187, 213, 221, 228, 250, 258], "ζ = 1/2": [80, 81, 86, 104, 106, 112, 113, 116, 123, 144, 148, 161, 163, 180, 186, 190, 210, 219, 230, 249, 259]}, "(ζ, ζ, 0)": {"ζ = 0": [0, 0, 0, 95, 95, 103, 109, 109, 138, 146, 146, 154, 181, 181, 190, 190, 213, 218, 223, 254, 254], "ζ = 1/8*": [40, 41, 63, 92, 94, 105, 106, 118, 139, 142, 149, 151, 180, 180, 186, 188, 216, 221, 225, 252, 255], "ζ = 1/4": [69, 72, 84, 95, 97, 107, 112, 127, 129, 141, 157, 162, 168, 175, 181, 185, 216, 227, 231, 250, 257], "ζ = 3/8*": [75, 77, 82, 84, 90, 104, 123, 133, 139, 143, 165, 169, 171, 174, 179, 185, 211, 224, 242, 252, 255], "ζ = 1/2": [71, 72, 74, 83, 92, 92, 135, 143, 144, 144, 156, 166, 167, 180, 180, 209, 209, 210, 247, 254, 254]}, "(0, 0, ζ)": {"ζ = 0": [0, 0, 0, 95, 95, 103, 109, 109, 138, 146, 146, 154, 181, 181, 190, 190, 213, 218, 223, 254, 254], "ζ = 1/8*": [18, 18, 28, 94, 94, 102, 108, 108, 139, 146, 146, 151, 179, 179, 193, 193, 213, 219, 224, 253, 253], "ζ = 1/4*": [35, 35, 55, 90, 90, 102, 106, 106, 139, 141, 147, 147, 176, 176, 198, 198, 212, 221, 226, 253, 253], "ζ = 3/8*": [50, 50, 79, 83, 83, 102, 105, 105, 127, 140, 148, 148, 174, 174, 201, 201, 211, 224, 228, 252, 252], "ζ = 1/2": [59, 59, 77, 77, 91, 104, 104, 108, 112, 141, 148, 148, 173, 173, 203, 203, 210, 225, 229, 252, 252]}}, "density_of_states": {"bin_width_cm-1": 20, "percent_of_modes": [0, 0, 1, 7, 15, 11, 9, 10, 13, 9, 6, 8, 10]}, "mean_frequency_cm-1": 154, "mean_frequency_by_element_cm-1": {"U": 117, "Co": 207, "Ga": 151}, "debye_temperature_of_the_mean_frequency_K": 295, "widest_gap_cm-1": 0, "zero_point_energy_meV_per_atom": 28.6, "vibrational_free_energy_meV_per_atom": {"50 K": 28, "100 K": 24, "200 K": 4, "298 K": -27, "600 K": -166, "1000 K": -409}, "vibrational_entropy_J_per_K_mol_atoms": {"50 K": 3.4, "100 K": 11.9, "200 K": 25.7, "298 K": 34.9, "600 K": 51.9, "1000 K": 64.5}, "isochoric_heat_capacity_J_per_K_mol_atoms": {"50 K": 7.7, "100 K": 16.7, "200 K": 22.3, "298 K": 23.7, "600 K": 24.6, "1000 K": 24.8}, "isochoric_specific_heat_at_298_K_J_per_g_K": 0.257, "mean_on_site_force_constant_N_per_m": {"U": 221, "Co": 159, "Ga": 105}, "rms_displacement_along_one_axis_at_298_K_Å": {"U": 0.059, "Co": 0.069, "Ga": 0.086}, "rms_displacement_along_one_axis_at_0_K_Å": {"U": 0.026, "Co": 0.04, "Ga": 0.043}, "rms_displacement_by_axis_at_298_K_Å": {"U": {"c": 0.061, "perpendicular to c": 0.059}, "Co": {"c": 0.075, "perpendicular to c": 0.066}, "Ga": {"c": 0.083, "perpendicular to c": 0.087}}}, "ground_state": {"method": "r²SCAN", "program": "dft", "energy_above_hull_meV_per_atom": 0, "magnetic_order": "antiferromagnetic"}, "notes_on_the_results": {"notes": ["The zone's boundary is listed only where a wave doubles the cell. The softest mode there has 53% of its kinetic energy on Ga and 47% on U, and moves the atoms mostly perpendicular to c. Ga moves furthest.", "The spectrum has no gap wider than 6 cm⁻¹.", "The forces are those of its calculated antiferromagnetic order at 0 K.", "The remaining notes are on the crystal's structure and ground state.", "The ground state's moments on uranium are the spins alone, without the orbital moments that spin–orbit coupling brings. The real moments on uranium, and their order, may be quite different, and in many such metals they vanish."]}, "run_times": {"this_property": ["r²SCAN single point, 31 runs (spin-polarised): from 2.3 min (14 atoms, 432 k-points) to 73 min (28 atoms, 216 k-points) on 16 vCPUs (Intel Xeon), summing to 14 h.", "phonopy, phonon spectrum and thermal properties from given force constants (7 atoms): 2 s on 4 vCPUs (AMD EPYC).", "phonopy, phonon density of states from given force constants (7 atoms): 2 s on 4 vCPUs (AMD EPYC).", "phonopy, phonon dispersion from given force constants (7 atoms): 2 s on 4 vCPUs (AMD EPYC).", "Together these used 225 vCPU-hours."]}}